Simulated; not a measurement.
{"material": "amorphous SiO₂/largely crystalline HfO₂ with an oxide layer of 75% Zr and 25% Sc", "family": "dipole layers between amorphous silica and largely crystalline hafnia", "design": {"dopant": "Zr", "codopant": "Sc", "share": 25}, "added_cations_1e14_per_cm2": {"Sc": 1.81, "Zr": 5.44}, "method": "Learned potentials made this structure. NEP89 quenched the two films, and PET-MAD relaxed them, and then, with every mass set to 25 u, melted the middle of the stack at 5000 K, held it at 3200 K for 4.5 ps, cooled it to 1400 K in 9 ps and then to 100 K, and relaxed it. r²SCAN at 500 eV (PAW, Γ point, dipole correction) then relaxed it for up to 12 steps, towards 0.12 eV/Å. Atoms tagged 0 stayed where the potentials put them, and those tagged 2 moved as one body. The undoped stacks' and crystalline oxides' values were calculated beforehand in the DFT code, with the same PAW files. A threshold shift is the vacuum step of a blank, which is the same stack with a layer of HfO₂, less this stack's.", "check_against_measurements": "This method missed its check: for six elements, differences between mean shifts were 0.32 V off, where 0.25 was allowed and predicting no change gives 0.44. That supports a large change's direction, and not its size. The other quantities are unchecked. Measured with Sc alone, in other stacks: −0.05 V for a whole film of its oxide, with fixed charge taken out (Adachi et al., ECS Transactions 11(4), 157, 2007). No measured shift was compared for Zr.", "limits": "There is no silicon channel, gate metal or fixed charge, and the layer was put at the interface by hand. The potentials have no explicit long-range electrostatics. PET-MAD's energies favour large dipoles more than r²SCAN's do, so it probably exaggerates differences between layers. The slab's free faces can set its gap. The melt's height is fixed by an assumed volume for each oxide, which the added thickness mostly repeats.", "note": "This is one small glass. Its step scatters from glass to glass by 0.6 to 1.2 V, depending on the layer, so only the mean of many is a prediction. A state's shares are as the DFT code divides it among the atoms, and another division would give other shares.", "zero_of_the_shifts": "The blank only adds HfO₂ to HfO₂, which should shift nothing, yet its vacuum step lies 0.26 ± 0.05 V from that of the stack with no layer, for an unknown cause. So the zero of these shifts is unsure by about that much, and those from the blank were mostly more negative than the measured ones. This layer's mean shift is negative from the blank and positive from the stack with no layer, so the calculation doesn't show which way it moves a threshold.", "threshold_shift_of_all_cells_V": {"mean": -0.095, "standard_error": 0.066, "cells": 127, "mean_from_the_stack_with_no_layer": 0.167}, "r2SCAN": {"vacuum_step_hafnia_less_silica_eV": -0.635, "slab_gap_eV": 4.244, "highest_filled_state_shares": {"O": 0.95, "Si": 0.02, "Hf": 0.02, "Zr": 0.01, "Sc": 0.0}, "lowest_empty_state_shares": {"O": 0.4, "Si": 0.0, "Hf": 0.59, "Zr": 0.01, "Sc": 0.0}, "threshold_shift_V": -0.333, "largest_force_left_eV_per_angstrom": 1.052, "dopants": {"Sc": {"effective_coordination_number": 5.1, "oxygen_bond_angstrom": 2.079, "share_of_its_oxygens_on_Si": 0.11, "share_of_its_oxygens_on_Hf": 0.67}, "Zr": {"effective_coordination_number": 5.19, "oxygen_bond_angstrom": 2.071, "share_of_its_oxygens_on_Si": 0.46, "share_of_its_oxygens_on_Hf": 0.42}}, "Si_O_Si_bridges": 40, "oxygens_on_one_Si": 15, "O_O_bonds": 0}, "structure_from_the_learned_potentials": {"cell_angstrom": [10.5, 10.5, 29.0], "elements": "O O O Si O O Si O O Si Si Si O O Si Si O Si O Si O Si Si Si O O Si O Si O O O Si Si O O Si O O Si O O Si O O O O O O O O O O Si O Si Si O O Si O O O O O O O O Si O O O O Hf Hf O O O O O O O O Hf Hf O O Hf O O O Hf O O O O Hf Hf O O O O Hf O Hf O O O Hf O Hf Hf O O O O O Hf Hf Hf O O O Hf Hf O O Hf O Hf O O O Hf O Hf O O O O Hf O Hf O Zr O O Zr O Zr O O Sc O O Zr Zr O O O Zr O O Sc O O O", "tags": "01101111001111000100001000001101110101111011110100001100111001111000101021211221222121121211111111222211122221221211122112212211122222112112221111111111111111111111111", "positions_angstrom": [[9.99, 1.163, 5.338], [6.914, 1.318, 11.041], [7.93, 5.861, 16.156], [6.334, 0.602, 7.128], [10.444, 8.256, 9.296], [7.624, 3.91, 18.148], [10.174, 3.049, 16.297], [0.396, 9.034, 11.751], [8.33, 4.993, 7.831], [7.31, 4.896, 9.095], [10.468, 1.797, 9.26], [4.194, 9.041, 9.505], [8.054, 9.539, 10.856], [0.105, 2.93, 10.411], [10.016, 8.405, 7.719], [2.273, 7.023, 6.948], [2.165, 5.665, 6.05], [7.839, 5.927, 11.845], [5.89, 4.426, 8.414], [10.462, 2.546, 6.127], [2.137, 4.033, 8.119], [7.879, 7.685, 5.905], [2.632, 5.718, 11.769], [8.198, 4.75, 6.214], [9.816, 9.944, 7.218], [5.176, 10.099, 6.576], [4.969, 8.501, 6.798], [7.59, 0.715, 6.11], [6.758, 1.053, 12.674], [7.193, 6.006, 10.279], [8.616, 7.689, 7.342], [5.975, 2.584, 16.322], [9.729, 4.292, 10.385], [1.025, 8.263, 10.509], [2.608, 6.528, 8.473], [8.274, 3.765, 9.818], [9.007, 10.452, 5.893], [1.766, 5.011, 12.908], [2.737, 4.751, 10.47], [7.725, 0.339, 9.974], [3.262, 0.609, 11.462], [3.49, 7.952, 6.354], [4.208, 9.948, 12.212], [8.361, 7.347, 12.366], [9.16, 0.953, 9.56], [6.276, 2.254, 13.622], [8.546, 9.016, 5.141], [9.244, 5.046, 11.734], [6.987, 0.029, 8.493], [0.841, 7.789, 6.997], [8.214, 6.169, 5.371], [1.482, 3.083, 5.766], [4.696, 8.898, 11.003], [5.22, 2.452, 14.894], [6.249, 7.796, 6.06], [5.566, 3.624, 7.015], [1.876, 5.188, 9.193], [6.743, 5.422, 12.911], [1.352, 0.964, 9.464], [2.477, 4.132, 6.535], [10.492, 2.224, 7.71], [5.59, 10.422, 12.829], [3.97, 0.106, 9.033], [2.4, 9.104, 9.856], [0.105, 10.068, 14.05], [5.664, 2.043, 7.328], [4.088, 3.887, 6.387], [4.992, 8.235, 8.387], [2.67, 0.338, 10.0], [6.736, 4.058, 5.967], [0.256, 5.281, 9.512], [9.41, 3.754, 5.784], [3.57, 0.406, 21.845], [8.888, 0.407, 19.723], [2.157, 5.663, 22.33], [2.254, 3.818, 18.454], [2.414, 9.226, 20.212], [8.778, 2.164, 23.81], [8.78, 9.16, 23.811], [2.69, 5.707, 20.12], [1.042, 0.414, 22.045], [6.293, 3.915, 22.045], [0.72, 9.164, 23.857], [9.034, 7.462, 16.119], [10.074, 0.413, 23.437], [10.245, 3.799, 17.827], [2.339, 7.526, 18.288], [2.158, 9.163, 22.33], [8.27, 8.866, 14.824], [8.779, 5.665, 23.812], [10.012, 9.319, 16.635], [8.937, 3.938, 19.672], [7.623, 2.15, 20.127], [0.167, 7.193, 14.731], [7.646, 5.717, 20.129], [4.95, 9.247, 19.874], [3.68, 7.604, 19.803], [6.309, 2.302, 18.308], [8.821, 7.408, 21.852], [3.528, 9.161, 23.803], [8.822, 0.409, 21.854], [0.719, 2.164, 23.858], [0.88, 9.185, 18.162], [10.168, 8.95, 19.756], [1.255, 5.638, 18.44], [6.294, 0.416, 22.044], [3.568, 3.91, 21.847], [1.04, 3.913, 22.042], [4.821, 7.413, 23.432], [10.132, 2.297, 19.967], [7.41, 9.164, 22.338], [2.156, 2.164, 22.33], [7.646, 9.121, 20.164], [5.967, 2.164, 23.858], [5.156, 4.217, 18.443], [4.942, 8.893, 16.718], [7.675, 7.696, 17.925], [4.821, 0.412, 23.43], [10.074, 3.913, 23.436], [1.082, 2.091, 18.537], [2.421, 2.057, 20.213], [1.043, 7.412, 22.044], [6.295, 7.415, 22.047], [3.739, 3.79, 19.75], [4.821, 3.913, 23.431], [5.968, 5.663, 23.859], [2.252, 9.105, 16.125], [6.225, 9.223, 18.315], [4.482, 3.852, 14.437], [7.408, 2.164, 22.337], [3.526, 2.161, 23.8], [3.528, 5.664, 23.802], [0.721, 5.662, 23.856], [10.074, 7.412, 23.436], [2.407, 0.348, 18.15], [8.927, 7.336, 19.65], [3.57, 7.409, 21.845], [4.933, 2.141, 19.902], [7.516, 0.375, 18.168], [8.819, 3.912, 21.854], [7.409, 5.664, 22.339], [5.968, 9.166, 23.858], [3.745, 0.434, 19.736], [0.959, 2.064, 16.473], [5.051, 5.628, 13.949], [8.935, 2.052, 15.973], [2.961, 6.947, 14.593], [8.996, 9.155, 12.605], [5.104, 6.996, 18.533], [1.662, 8.689, 14.31], [10.223, 5.586, 19.838], [2.079, 5.628, 16.593], [3.64, 7.241, 16.526], [10.298, 7.114, 17.822], [1.752, 6.973, 11.118], [6.511, 5.666, 17.583], [1.278, 5.493, 14.772], [4.082, 6.135, 12.265], [10.368, 4.187, 15.189], [5.249, 6.103, 15.957], [9.23, 0.152, 15.353], [4.167, 1.237, 15.023], [8.163, 0.482, 13.283], [3.767, 0.036, 16.48], [10.377, 0.464, 18.394], [5.001, 0.558, 18.033], [3.217, 9.272, 13.241]]}, "structure_after_r2SCAN": {"cell_angstrom": [10.5, 10.5, 29.0], "elements": "O O O Si O O Si O O Si Si Si O O Si Si O Si O Si O Si Si Si O O Si O Si O O O Si Si O O Si O O Si O O Si O O O O O O O O O O Si O Si Si O O Si O O O O O O O O Si O O O O Hf Hf O O O O O O O O Hf Hf O O Hf O O O Hf O O O O Hf Hf O O O O Hf O Hf O O O Hf O Hf Hf O O O O O Hf Hf Hf O O O Hf Hf O O Hf O Hf O O O Hf O Hf O O O O Hf O Hf O Zr O O Zr O Zr O O Sc O O Zr Zr O O O Zr O O Sc O O O", "tags": "01101111001111000100001000001101110101111011110100001100111001111000101021211221222121121211111111222211122221221211122112212211122222112112221111111111111111111111111", "positions_angstrom": [[9.99, 1.163, 5.338], [6.733, 1.378, 10.861], [6.92, 6.129, 15.374], [6.334, 0.602, 7.128], [10.399, 8.25, 9.304], [7.051, 4.134, 17.641], [9.49, 3.36, 15.797], [0.303, 9.04, 11.765], [8.33, 4.993, 7.831], [7.31, 4.896, 9.095], [10.433, 1.852, 9.271], [4.142, 9.034, 9.481], [7.981, 9.606, 10.812], [0.114, 2.991, 10.414], [10.016, 8.405, 7.719], [2.273, 7.023, 6.948], [2.165, 5.665, 6.05], [7.783, 5.97, 11.731], [5.89, 4.426, 8.414], [10.462, 2.546, 6.127], [2.137, 4.033, 8.119], [7.879, 7.685, 5.905], [2.659, 5.776, 11.821], [8.198, 4.75, 6.214], [9.816, 9.944, 7.218], [5.176, 10.099, 6.576], [4.969, 8.501, 6.798], [7.59, 0.715, 6.11], [6.551, 1.165, 12.485], [7.21, 6.09, 10.161], [8.616, 7.689, 7.342], [5.505, 2.637, 15.92], [9.77, 4.38, 10.392], [0.972, 8.268, 10.519], [2.608, 6.528, 8.473], [8.298, 3.832, 9.871], [9.007, 10.452, 5.893], [1.652, 4.925, 12.731], [2.864, 4.866, 10.471], [7.676, 0.401, 9.939], [3.204, 0.674, 11.361], [3.49, 7.952, 6.354], [4.086, 10.01, 12.167], [8.019, 7.414, 12.312], [9.099, 1.059, 9.568], [5.933, 2.395, 13.275], [8.546, 9.016, 5.141], [9.294, 5.245, 11.683], [6.987, 0.029, 8.493], [0.841, 7.789, 6.997], [8.214, 6.169, 5.371], [1.482, 3.083, 5.766], [4.586, 8.911, 10.991], [4.81, 2.552, 14.475], [6.249, 7.796, 6.06], [5.566, 3.624, 7.015], [1.936, 5.195, 9.211], [6.765, 5.206, 12.634], [1.284, 0.968, 9.436], [2.477, 4.132, 6.535], [10.492, 2.224, 7.71], [5.501, 10.444, 12.731], [3.904, 0.077, 8.951], [2.319, 9.116, 9.825], [-0.398, 10.321, 13.925], [5.664, 2.043, 7.328], [4.088, 3.887, 6.387], [4.992, 8.235, 8.387], [2.614, 0.343, 9.92], [6.736, 4.058, 5.967], [0.321, 5.318, 9.515], [9.41, 3.754, 5.784], [2.974, 0.578, 21.297], [8.368, 0.534, 19.132], [1.562, 5.835, 21.782], [1.696, 3.989, 17.862], [1.783, 9.42, 19.614], [8.183, 2.337, 23.262], [8.185, 9.332, 23.263], [2.101, 5.861, 19.589], [0.447, 0.586, 21.497], [5.698, 4.087, 21.497], [0.125, 9.336, 23.309], [8.39, 7.547, 15.625], [9.479, 0.585, 22.889], [9.664, 4.036, 17.36], [1.719, 7.627, 17.749], [1.563, 9.335, 21.782], [7.67, 9.129, 14.571], [8.184, 5.837, 23.264], [9.447, 9.253, 16.277], [8.374, 4.11, 19.159], [7.06, 2.3, 19.578], [-0.567, 7.522, 14.136], [7.07, 5.892, 19.569], [4.326, 9.435, 19.414], [3.067, 7.775, 19.28], [5.763, 2.459, 17.861], [8.226, 7.58, 21.305], [2.933, 9.333, 23.255], [8.227, 0.581, 21.306], [0.124, 2.336, 23.31], [0.437, 9.425, 17.624], [9.566, 9.172, 19.143], [0.612, 5.766, 17.916], [5.699, 0.588, 21.497], [2.973, 4.082, 21.299], [0.445, 4.085, 21.494], [4.226, 7.585, 22.884], [9.564, 2.41, 19.387], [6.814, 9.336, 21.79], [1.561, 2.336, 21.782], [7.051, 9.272, 19.615], [5.372, 2.336, 23.31], [4.587, 4.384, 17.999], [4.292, 8.941, 16.331], [7.085, 7.782, 17.401], [4.226, 0.584, 22.882], [9.479, 4.085, 22.888], [0.505, 2.297, 17.943], [1.811, 2.246, 19.658], [0.448, 7.585, 21.496], [5.7, 7.587, 21.499], [3.114, 3.958, 19.228], [4.226, 4.085, 22.883], [5.373, 5.835, 23.311], [1.651, 9.308, 15.724], [5.64, 9.336, 17.876], [4.252, 4.016, 14.09], [6.813, 2.336, 21.789], [2.931, 2.334, 23.252], [2.933, 5.837, 23.254], [0.126, 5.834, 23.309], [9.478, 7.584, 22.888], [1.845, 0.604, 17.588], [8.374, 7.476, 19.109], [2.975, 7.581, 21.297], [4.334, 2.31, 19.396], [7.013, 0.473, 17.595], [8.224, 4.084, 21.306], [6.814, 5.836, 21.791], [5.373, 9.338, 23.31], [3.171, 0.621, 19.205], [0.301, 2.386, 15.86], [5.259, 5.625, 13.875], [8.264, 2.325, 15.624], [2.058, 7.198, 14.074], [8.705, 9.225, 12.631], [4.665, 7.188, 18.299], [1.17, 8.972, 13.794], [9.676, 5.736, 19.433], [1.292, 5.785, 16.005], [2.854, 7.365, 15.92], [9.549, 7.019, 17.314], [1.752, 7.024, 11.141], [5.844, 5.86, 17.231], [0.536, 5.741, 14.179], [4.055, 6.279, 12.402], [9.506, 4.579, 14.757], [4.427, 6.162, 15.734], [8.716, 0.383, 15.276], [3.723, 1.374, 14.527], [7.948, 0.692, 13.139], [3.265, 0.142, 15.966], [9.762, 0.684, 17.643], [4.481, 0.676, 17.555], [3.055, 9.439, 13.208]]}, "run_times": ["melt and quench of 2 cells with the learned potential PET-MAD, 64 runs (167 atoms): 2,352 to 5,204 s each on 4 vCPUs (AMD EPYC, Intel Xeon).", "r²SCAN relaxation, 128 runs (167 atoms): 99 to 1,208 s each on 16 vCPUs (AMD EPYC, Intel Xeon).", "HSE06 single point, 4 runs (167 atoms): 460 to 646 s each on 16 vCPUs (AMD EPYC)."]}